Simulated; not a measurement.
{"formula": "Sr4Bi2O", "space_group": "P2_1/m", "property": "refractive index and optical absorption", "method": {"name": "r²SCAN+rVV10 by independent particles, moved to HSE06's gap, without excitons, local fields, phonons or spin–orbit coupling", "program": "dft", "known_error": "In our test on PbTe, whose gap spin–orbit coupling nearly closes, this method falsely made it a solar cell of 28% efficiency."}, "notes": ["If p, d or f levels of Bi form a band edge, spin–orbit coupling mixes them, which can shrink the spread between polarisations.", "The onsets share the error of HSE06's gap. In our tests on 56 compounds of Tl, Pb or Bi, HSE06 without spin–orbit coupling missed the measured gap by 0.5 eV on average, and was usually too wide.", "The remaining notes are on the crystal's structure and ground state.", "The ground state's two gaps alone don't show whether spin–orbit coupling has inverted the bands.", "Without spin–orbit coupling, the gap in r²SCAN+rVV10 of a compound of Pb, Bi or Po can be far wider than the real one, as it is in PbTe and Bi₂Te₃.", "With spin–orbit coupling a gap in r²SCAN+rVV10 is usually too narrow, unless the bands are inverted, so it needn't be nearer the real one than the gap without."], "caution": "Some of these results are doubtful; see the notes after them.", "values": {"refractive_index_at_long_wavelengths": 3.06, "electronic_permittivity": 9.34, "refractive_index_at_589_nm": 3.61, "refractive_index_at_589_nm_by_polarisation": {"along b": 3.47, "along c": 3.56, "perpendicular to the bc plane": 3.81}, "birefringence_at_long_wavelengths": 0.202, "birefringence_at_589_nm": 0.34, "abbe_number": null, "onset_of_direct_absorption_at_1_per_μm_eV": 0.81, "onset_above_band_gap_eV": 0.24, "onset_of_direct_absorption_at_10_per_μm_eV": 1.78, "direct_absorption_at_589_nm_per_μm": 16, "efficiency_of_an_ideal_solar_cell_0.5_μm_thick_by_direct_absorption_percent": 15.4}, "structure": {"cell": {"a": 7, "b": 7.338, "c": 9.875, "beta": 110.8}, "sites": [["Sr", "2e", 0.0744, 0.25, 0.3461], ["Sr", "2e", 0.1292, 0.25, 0.953], ["Sr", "4f", 0.4925, 0.5085, 0.7327], ["Bi", "2e", 0.6936, 0.25, 0.0342], ["Bi", "2e", 0.8046, 0.25, 0.5829], ["O", "2e", 0.2852, 0.25, 0.2097]], "relaxed_in": "r²SCAN+rVV10", "starting_structure": "a calculated one from the Alexandria database"}, "ground_state": {"method": "r²SCAN+rVV10", "program": "dft", "energy_above_hull_meV_per_atom": 85, "magnetic_order": "none"}, "notes_on_the_results": {"notes": ["Spin–orbit coupling takes much of HSE06's gap, so this spectrum, which lacks it, may be far from the real one.", "Every transition is moved up by 0.07 eV, which makes the least direct gap 0.57 eV, as in HSE06. That is also its band gap.", "The transition across r²SCAN+rVV10's least direct gap, at Γ, is allowed: its Kane energy 2|p|²/m is 1.23 eV, as a mean over polarisations.", "Some polarisation reaches 1 per μm at 0.67 eV, and at 1.07 eV all of them do, a spread of 0.40 eV. The first polarisation lies at 33° from a and the last nearly perpendicular to the ab plane, 50° apart.", "Up to 8 eV, the mean ε₂, smoothed, has a peak of 12 at 2.8 eV.", "Light of 589 nm lies above the direct gap, so the index there is the real part of a complex one, which we haven't tested and which can change fast with the wavelength. The mean index rises by 0.0203 from 656 to 486 nm, for an Abbe number of 129.0, which doesn't count, since the crystal absorbs at or near those wavelengths.", "Sunlight (AM1.5G) offers 63.7 mA/cm² above the band gap of 0.57 eV, of which a film 500 nm thick on a mirror, with no reflection at its front, absorbs 55.3. With only the radiative loss of a perfect absorber with that gap, a film's efficiency would be 15.4%.", "Spin–orbit coupling, which is left out, narrows the least direct gap by 0.44 eV, and may move the onsets by as much. A solar cell's efficiency could be far from this one.", "Spin–orbit coupling may invert these bands, which would make this spectrum's edge false.", "The remaining notes are on the crystal's structure and ground state.", "The crystal lies 85 meV per atom above another structure of this formula, one from the Materials Project in space group I4mm."]}, "run_times": {"this_property": ["HSE06 single point with band energies (14 atoms, 30 k-points, bands at 6 k-points): 31 s on 32 vCPUs (AMD EPYC).", "r²SCAN+rVV10 single point with independent-particle optics, 2 runs (14 atoms, 72 k-points): 21 s (1 k-point for the optics, 64 empty bands) and 8.0 min (122 empty bands) on 16 vCPUs (AMD EPYC).", "Together these used 2.5 vCPU-hours."]}}